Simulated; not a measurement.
{"formula": "CaMg2Cu9", "space_group": "R-3m", "property": "plasma frequency and Fermi velocity", "method": {"name": "r²SCAN", "program": "The DFT code and BoltzTraP2 26.3.1", "known_error": "In our tests on 28 metals, its plasma frequencies missed the measured ones by 13% in the median and were mostly too high, most of all in the magnets Fe and FeSn, at 1.7 and 2.6 times the measured."}, "notes": ["BoltzTraP2 interpolated the bands from 6944 irreducible k-points. The sums over the Fermi surface are at 300 K, without spin–orbit coupling. The plasma frequency is Drude's, unscreened. All electrons are taken to have one mean free path λ, which isn't calculated. Correlations that make electrons heavier are left out."], "values": {"plasma_frequency_eV": 5.5, "rms_fermi_velocity_1e5_m_per_s": 7.22, "resistivity_times_mean_free_path_1e-16_ohm_m2": 12.4, "lowest_plasma_frequency_eV": 4.79, "highest_plasma_frequency_eV": 6.71, "resistivity_times_mean_free_path_along_best_axis_1e-16_ohm_m2": 8.79, "resistivity_times_mean_free_path_along_worst_axis_1e-16_ohm_m2": 15.7}, "structure": {"cell": {"a": 4.986, "c": 23.987}, "sites": [["Ca", "3a", 0, 0, 0], ["Mg", "6c", 0, 0, 0.1451], ["Cu", "3b", 0, 0, 0.5], ["Cu", "6c", 0, 0, 0.3333], ["Cu", "18h", 0.1653, 0.8347, 0.2487]], "relaxed_in": "r²SCAN", "starting_structure": "a calculated one from the Alexandria database"}, "ground_state": {"method": "r²SCAN", "program": "dft", "energy_above_hull_meV_per_atom": 0, "magnetic_order": "none"}, "notes_on_the_results": {"notes": ["The plasma frequency is 4.79 eV in the ab plane and 6.71 along c, with a root mean square of 5.50. On their own k-mesh, these sums have 0.32 states per eV and atom at the Fermi level.", "The resistivity times λ is 15.7 × 10⁻¹⁶ Ω m² in the ab plane and 8.79 along c, with a harmonic mean of 12.4."]}, "run_times": {"this_property": ["r²SCAN single point with band energies (12 atoms, 256 k-points, bands at 58 k-points): 37 s on 4 vCPUs (Intel Xeon).", "r²SCAN single point with band energies, 22 runs (12 atoms, 256 k-points): from 16 s (bands at 132 k-points) to 75 s (bands at 772 k-points) on 16 vCPUs, summing to 13 min.", "BoltzTraP2, band interpolation and Boltzmann transport, 5 runs (12 atoms, 7 bands): from 8 s (58 irreducible k-points) to 43 s (2,480 irreducible k-points) on 4 vCPUs (AMD EPYC), summing to 90 s.", "BoltzTraP2, band interpolation and Boltzmann transport (12 atoms, 7 bands, 6,944 irreducible k-points): 3.2 min on 32 vCPUs (AMD EPYC).", "Together these used 5.2 vCPU-hours."]}}